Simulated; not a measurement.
{"formula": "ZrTi2Fe9", "space_group": "R-3m", "property": "orbital make-up of the electronic states", "method": {"name": "r²SCAN, with Löwdin's projections of the states", "program": "our DFT code", "known_error": "In our tests on 61 crystals, our DFT code and VASP agreed within 0.05 eV on a centre and 1 point on a share nine times in ten, but another choice of orbitals often changes a share by 10 to 60% of itself, and typically moves a centre by 0.1 eV, or by 0.3 for an early metal's d and 0.7 for a metal's p."}, "notes": ["Our DFT code projects the states on free atoms' orbitals, made orthogonal by Löwdin's method, and our own script averages over energy, so counts and shares are approximate.", "A shell's centre is the mean energy of the middle 80% of its filled states, over all its element's atoms, and its marks are the means around their 10% and 90% points. Its count includes its share of the bonds, so a formally empty shell has one too.", "Energies are from the Fermi level, and states are counted down to −12 eV, or −17 for Zr 4d and Ti 3d. A shell may have gaps between its marks, so its centre is a mean and needn't be a level. Weight in a distant band can pull a mark far out, and the centre too.", "Densities of states are of both spins, and are converged to about 5%, except beside narrow peaks and in dips. Those at the Fermi level are averaged over about 0.1 eV, so beside a steep edge they take in its tail.", "The rest of the states lies in shells that aren't named, such as most elements' outer s, or in no orbital, as between the atoms. Most metals' empty p shells aren't projected on, so their neighbours' counts and shares take in part of that weight.", "The remaining notes are on the crystal's structure and ground state.", "r²SCAN puts the magnetic metals Cr, Fe and Co too low in energy beside many of their compounds, so one that has been made can seem unstable, most of all where that element is among its competing phases.", "r²SCAN can give a metal moments that are too large, or that the real one lacks, and can choose the wrong order."], "values": {"filled_shells": {"Zr 4d": {"electrons_per_atom": 3.1, "centre_eV": -2.47, "lower_mark_eV": -4.7, "upper_mark_eV": -0.8}, "Ti 3d": {"electrons_per_atom": 2.9, "centre_eV": -1.93, "lower_mark_eV": -3.9, "upper_mark_eV": -0.6}, "Fe 3d": {"electrons_per_atom": 6.8, "centre_eV": -2.55, "lower_mark_eV": -4.4, "upper_mark_eV": -0.9}}, "states_at_the_fermi_level_per_eV_per_atom": 0.37, "mean_states_per_eV_per_atom_in_ranges_from_the_fermi_level": {"−1.5 to 0 eV": 1.16, "−0.3 to 0 eV": 0.43, "0 to 0.3 eV": 0.44, "0 to 1.5 eV": 0.93}, "shares_at_the_fermi_level_percent": {"Fe 3d": 52, "Ti 3d": 18, "Zr 4d": 8, "the rest": 22}, "states_at_the_fermi_level_per_eV_per_atom_of_its_element": {"Zr 4d": 0.35, "Ti 3d": 0.41, "Fe 3d": 0.26}}, "structure": {"cell": {"a": 4.875, "c": 23.59}, "sites": [["Zr", "3a", 0, 0, 0], ["Ti", "6c", 0, 0, 0.1438], ["Fe", "3b", 0, 0, 0.5], ["Fe", "6c", 0, 0, 0.3331], ["Fe", "18h", 0.1653, 0.8347, 0.2481]], "relaxed_in": "r²SCAN", "starting_structure": "a calculated one from the Alexandria database"}, "ground_state": {"method": "r²SCAN", "program": "our DFT code", "energy_above_hull_meV_per_atom": 25, "magnetic_order": "ferrimagnetic"}, "notes_on_the_results": {"notes": ["Within 1.5 eV of the Fermi level the density of states, per eV and atom and averaged over about 0.1 eV, is highest (2.05) at −1.25 eV. Within 1.5 eV of the Fermi level it is lowest (0.37) at +0.05 eV."]}, "run_times": {"this_property": ["Our DFT code, r²SCAN single point with density of states (12 atoms, 9×9×9 k-mesh, 16×16×16 k-mesh for the density of states, spin-polarised): 82 s on 16 vCPUs (AMD EPYC)."]}}